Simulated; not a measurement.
{"formula": "LaCoGa2", "space_group": "Cmcm", "property": "optical response and colour of a metal", "method": {"name": "r²SCAN", "program": "dft", "known_error": "In our tests on 21 metals, its reflectance near 633 nm missed the measured one by 4 percentage points in the median, but by 19 to 28 in copper, TiN and AuAl₂, and in an earlier test by 38 in VN."}, "notes": ["The spectrum is that of independent particles, without local fields or spin–orbit coupling. The free electrons' damping isn't calculated, but taken as 0.1 eV. The transitions between bands are smeared by 0.1 eV, and their lifetimes, which would smooth peaks and dips, are left out.", "A reflectance is a flat surface's at normal incidence, and the colour is that of its mirror reflection in daylight. They and ε are means over polarisations. The film is free-standing and has that mean ε, and the sunlight is AM1.5G. The sphere is far smaller than the wavelength, and a value for a range is a mean over photon energy.", "r²SCAN misplaces the f levels of La, so the transitions from or to them are unreliable.", "The lowest plasmon is taken as the first energy at which ε₁ rises through zero with an ε₂ under 2, or under 5 if that zero is sharp. The strongest peak of energy loss can lie far higher. Over 8 eV ε₁ often grazes zero, so the plasmon can be many eV wide, and another zero could have counted. Its energy hasn't been tested against measurement.", "The remaining notes are on the crystal's structure and ground state.", "r²SCAN puts the magnetic metals Cr, Fe and Co too low in energy beside many of their compounds, so one that has been made can seem unstable, most of all where that element is among its competing phases."], "caution": "The crystal's structure or ground state is in some doubt; see the notes after the results.", "values": {"unscreened_plasma_energy_of_free_electrons_eV": 3.65, "polarisation_of_plasmon_and_onset": "none, as they are those of the mean ε", "lowest_plasmon_eV": 13.76, "interband_onset_eV": null, "reflectance_percent": {"450 nm": 49, "550 nm": 54, "633 nm": 52, "650 nm": 52}, "permittivity_at_633_nm": {"ε1": 1.6, "ε2": 20}, "interband_ε2": {"0.5 eV": 61, "0.75 eV": 39, "1 eV": 38, "1.25 eV": 28, "1.5 eV": 22, "2 eV": 20, "3 eV": 16, "5 eV": 8.7}, "colour_CIELAB": {"L*": 78, "a*": -2, "b*": 3, "C*": 3}, "sunlight_absorbed_by_an_opaque_piece_percent": 43, "daylight_through_a_10_nm_film_percent": 23, "width_of_hyperbolic_range_eV": 0.0, "absorption_of_a_small_sphere_in_water_um2_per_um3": {"400 to 700 nm": 14, "700 to 1350 nm": 5.7}, "mean_interband_ε2_from_800_to_2500_nm": 36}, "structure": {"cell": {"a": 4.108, "b": 10.245, "c": 7.106}, "sites": [["La", "4c", 0, 0.0488, 0.25], ["Co", "4c", 0, 0.7951, 0.25], ["Ga", "8f", 0, 0.329, 0.0545]], "relaxed_in": "r²SCAN", "starting_structure": "a guess, made by putting other elements into a known structure and scaling its cell"}, "ground_state": {"method": "r²SCAN", "program": "dft", "energy_above_hull_meV_per_atom": 162, "magnetic_order": "none"}, "notes_on_the_results": {"notes": ["The free electrons' plasma energy is 3.65 eV (3.6 along a, 3.7 along b and 3.6 along c). The mean ε₁ first rises through zero at 1.56 eV, but with an ε₂ of 22 that is too damped to count as a plasmon. The lowest zero that is sharp, or has little loss, is the plasmon at 13.76 eV.", "The mean ε₂ of the transitions between bands is already over 1 at 0.3 eV, the lowest energy that is looked at, so no onset is given. A clear window, in which it stays under 1 just above the plasmon, is looked for only where the plasmon lies under 5 eV.", "At 633 nm, by axis, ε is 0.07 + 17i along a, −0.92 + 26i along b and 5.7 + 17i along c. Depending on the polarisation, it reflects 51% along a, 58% along b and 47% along c, a contrast of 12 points by the unrounded values.", "The absorption of a small sphere of it in water has no strong, clear peak between 0.5 and 5 eV, but rises to 63 μm² per μm³ by 5 eV. The sphere's plasmon needs ε₁ near −3.5 and a small ε₂.", "From 1.39 eV to 3.83 eV, ε₁ is negative for one polarisation and positive for another, and that is the widest of several such stretches. But to count as hyperbolic it has to be larger in size than ε₂ in both, and no such range is 0.05 eV wide. Within that stretch it comes nearest at 2.54 eV, where ε is −0.76 + 15i along a, −5.2 + 16i along b and 4.7 + 15i along c.", "The remaining notes are on the crystal's structure and ground state.", "The crystal's relaxation began in space group P2_1/m with 8 atoms in the primitive cell, and ended within 0.03 Å of the higher symmetry of space group Cmcm.", "Another structure of this formula, one built by analogy with a form of SmCoGa₂, in space group Cmmm, lies 61 meV per atom below the crystal."]}, "run_times": {"this_property": ["r²SCAN single point with independent-particle optics (8 atoms, 384 k-points, 134 bands, k·p interpolation between the k-points): 5.1 min on 4 vCPUs (Intel Xeon)."]}}